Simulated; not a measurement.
{"formula": "LaSbS2Br2", "space_group": "P2_1/c", "property": "relaxed structure and ground state", "method": {"name": "SCAN", "program": "VASP 6.6.1", "in_general": "The crystal is relaxed with density functional theory in VASP, a plane-wave PAW code, using SCAN, a meta-GGA functional, with spin. DFT starts from a learned potential's guess (PET-MAD or PET-OMat) where that lies near the starting structure, and from the starting structure too where the guess goes far. A few collinear magnetic orders are tried wherever a moment survives, and the relaxation keeps the starting symmetry unless such an order lowers it. All this is at 0 K, for perfectly ordered crystals, without zero-point energy, spin–orbit coupling, a Hubbard U or long-range dispersion forces. VASP gives the energies, forces and stresses, and our own optimiser moves the atoms and the cell, with the stress corrected for the finite cutoff."}, "values": {"volume_Å3_per_atom": 29.2, "density_g_per_cm3": 4.59, "formation_energy_eV_per_atom": -1.488, "band_gap_eV": 2.43, "least_direct_gap_eV": 2.48, "magnetic_order": "none"}, "structure": {"cell": {"a": 8.788, "b": 9.323, "c": 17.646, "beta": 104.21}, "sites": [["La", "4e", 0.1136, 0.1318, 0.237], ["La", "4e", 0.3784, 0.6258, 0.2559], ["Sb", "4e", 0.2232, 0.6621, 0.9428], ["Sb", "4e", 0.2302, 0.0449, 0.9527], ["S", "4e", 0.0244, 0.648, 0.4452], ["S", "4e", 0.1615, 0.6694, 0.8017], ["S", "4e", 0.1643, 0.0673, 0.8112], ["S", "4e", 0.4254, 0.6484, 0.4484], ["Br", "4e", 0.0569, 0.6211, 0.1294], ["Br", "4e", 0.3379, 0.5622, 0.6597], ["Br", "4e", 0.343, 0.1788, 0.6678], ["Br", "4e", 0.4226, 0.1238, 0.3655]], "relaxed_in": "SCAN", "starting_structure": "a measured one from the Crystallography Open Database", "before_relaxation": {"space_group": "P2_1/c", "cell": {"a": 8.785, "b": 9.236, "c": 17.372, "beta": 104.09}, "sites": [["La", "4e", 0.1139, 0.1351, 0.2366], ["La", "4e", 0.3776, 0.6301, 0.2555], ["Sb", "4e", 0.2269, 0.6602, 0.946], ["Sb", "4e", 0.2304, 0.0446, 0.9536], ["S", "4e", 0.027, 0.6493, 0.4481], ["S", "4e", 0.1606, 0.666, 0.804], ["S", "4e", 0.1632, 0.0655, 0.8117], ["S", "4e", 0.4266, 0.6484, 0.448], ["Br", "4e", 0.0549, 0.6247, 0.1274], ["Br", "4e", 0.3385, 0.5607, 0.6593], ["Br", "4e", 0.3421, 0.1756, 0.6652], ["Br", "4e", 0.4224, 0.1276, 0.3679]]}}, "measured": ["Measured at an unlisted temperature: a = 8.785 Å, b = 9.236 Å, c = 17.372 Å and β = 104.09° (Gout et al., Journal of Solid State Chemistry 158, 218, 2001; COD 1526152). The relaxed volume is 2.5% larger. In the measured cell, the relaxed fractional coordinates put every atom within 0.06 Å of its measured place."], "notes_on_the_results": {"notes": ["Relaxed LaSbS₂Br₂: space group P2_1/c, 48 atoms in the primitive cell, 29.20 Å³ per atom, 4.59 g/cm³", "Neighbours: La1 has 5 S at 2.99 to 3.15 Å and 4 Br at 3.08 to 3.21 Å. La2 has 3 S (1 at 2.94, 1 at 2.95 and 1 at 3.33 Å) and 6 Br at 3.08 to 3.34 Å [LaS₃Br₆ tricapped trigonal prism]. Sb1 has 3 S (1 at 2.42 and 2 at 2.49 Å) [SbS₃ trigonal pyramid]. Sb2 has 5 S (3 at 2.43 to 2.53 and 2 at 3.25 to 3.34 Å) [SbS₃ trigonal pyramid]. S1 has 3 Sb (1 at 2.49, 1 at 2.53 and 1 at 3.34 Å, the nearest two 91° apart) and 1 La at 3.15 Å. S2 and S3 have 1 Sb at 2.42 to 2.43 Å and 3 La at 2.94 to 3.08 Å. S4 has 3 Sb (1 at 2.49, 1 at 2.50 and 1 at 3.25 Å, the nearest two 91° apart) and 1 La at 3.33 Å. Br1 and Br4 have 2 La at 3.08 to 3.14 Å (89 to 92° apart). Br2 has 3 La (1 at 3.11, 1 at 3.21 and 1 at 3.34 Å). Br3 has 3 La (1 at 3.08, 1 at 3.14 and 1 at 3.22 Å). The shortest Sb–Sb distance is 3.57 Å and Sb–Br 3.62 Å.", "The strongest bonds, judged by their lengths, form layers, and the shortest contact between those is Sb–S at 3.25 Å.", "Formation energy: −1.488 eV per atom, from double hcp La (space group P6_3/mmc), rhombohedral Sb (space group R-3m), orthorhombic S₈ (space group Fddd) and solid Br₂ (space group Cmce).", "Magnetism: no moments survive from a start with parallel spins.", "Band gap (SCAN): 2.43 eV, indirect, from a point near k = (0.5, 0.25, 0) to a point near k = (0.23, 0, −0.53). At their nearest, the two edges' k-points lie 0.28 Å⁻¹ apart. The least direct gap is 2.48 eV, at a point near k = (0.32, 0.04, −0.61). Here k is in the reciprocal axes of the conventional cell."]}, "run_times": {"this_calculation": ["The learned potential PET-MAD, first guess at the structure, which DFT may not use (48 atoms): 16 s on 4 vCPUs (AMD EPYC).", "VASP, SCAN single point (48 atoms, 4 k-points, spin-polarised, light settings): 34 min on 16 vCPUs (AMD EPYC).", "The learned potential PET-OMat, finite-difference Hessian to precondition DFT's relaxation, 2 runs (48 atoms): 13 to 17 s each on 4 vCPUs.", "VASP, SCAN relaxation (48 atoms, 4 k-points, 11 steps): 2.3 h on 16 vCPUs (AMD EPYC).", "VASP, SCAN relaxation (48 atoms, 24 k-points, 5 steps): 1.8 h on 32 vCPUs (Intel Xeon).", "VASP, SCAN single point with band energies (48 atoms, 12 k-points, bands at 126 k-points): 5.2 h on 16 vCPUs (Intel Xeon).", "Together these used 185 vCPU-hours."]}}